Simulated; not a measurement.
{"formula": "FeAm2SbO7", "space_group": "Imma", "property": "magnetic ordering temperature, exchange couplings and magnons", "method": {"name": "r²SCAN+U (U = 2.5 eV on Fe) fit to collinear orders' energies, with a classical Monte Carlo", "program": "The DFT code and UppASD 6.0.2", "known_error": "On oxides and fluorides with a U it was mostly too low, and came within a quarter of the measured ordering temperature for 7 of 9 in our first test but only 1 of 11 in a second, where it gave 0.1 to 2 times the measured one, and it was far too high for a ferromagnetic iodide."}, "notes": ["These values belong to the calculated collinear order, which may well not be the real one, and another order would have others.", "The couplings are from the energies of collinear orders, with the relaxed crystal held. 11 runs were made, in cells of up to 22 atoms. The k-meshes have 72 points.", "The Curie–Weiss temperature is much rougher than an ordering temperature, and can have the wrong sign where couplings compete.", "With a U the couplings and magnons may still be too strong. Classical spins order too low, which can hide that in the temperature.", "An element's sites are numbered as they come in the structure.", "The remaining notes are on the crystal's structure and ground state.", "Nearly all the compounds of Am from which the hull is built are copies of like elements' compounds, so a missing competing phase is likelier than usual.", "A partly filled 5f shell has several states in r²SCAN, and a calculation can end in one that is up to 0.1 eV per atom above the lowest, with another gap and another ranking of the magnetic orders. In our tests against measurement, r²SCAN bound trivalent americium too weakly, by about 0.8 eV for each Am atom, and tetravalent by 0.4. So it can make americium divalent where it really isn't.", "The ground state's moments on americium are the spins alone, without the orbital moments that spin–orbit coupling brings. In trivalent americium, the usual kind, the orbital moment cancels the spin, so americium may really have no moment.", "r²SCAN puts the filled 5f levels of americium too high and the empty ones too low, so the real gap may be much wider than r²SCAN's, as it was by 1.5 to 2 eV in our tests of three dioxides.", "The ground state's two gaps alone don't show whether spin–orbit coupling has inverted the bands.", "r²SCAN+U can choose the wrong magnetic order, or give one to a crystal that really has none."], "structure": {"cell": {"a": 7.316, "b": 7.433, "c": 10.395}, "sites": [["Fe", "4c", 0.25, 0.25, 0.25], ["Am", "4a", 0, 0, 0], ["Am", "4d", 0.25, 0.25, 0.75], ["Sb", "4b", 0, 0, 0.5], ["O", "4e", 0, 0.25, 0.1648], ["O", "4e", 0, 0.25, 0.5746], ["O", "4e", 0, 0.25, 0.8735], ["O", "16j", 0.1998, 0.0401, 0.3753]], "relaxed_in": "r²SCAN+U (U = 2.5 eV on Fe)", "starting_structure": "a guess, made by putting other elements into another crystal's structure, with its cell estimated from like compounds, by learned potentials and a fit to DFT's volumes"}, "values": {"curie_temperature_K": null}, "ground_state": {"method": "r²SCAN+U", "program": "dft", "energy_above_hull_meV_per_atom": 0, "magnetic_order": "ferrimagnetic"}, "notes_on_the_results": {"notes": ["Because of the f moments of Am, none of the figures below is given as a value.", "They are fitted to E = −Σ J e·e over pairs of unit vectors, so a positive J favours parallel spins. There are 7 couplings, out to 5.2 Å, which take in those of longer bonds. The fit misses the energies by 0.09 meV per spin, where those energies span 33 meV per spin. The spins are Fe 5.0, Am1 6.0 and Am2 6.0 μB, by the orders' net moments. Spin–orbit coupling is left out, and the functional describes the f moments of Am badly, so what follows may be far from the truth.", "The chief couplings in meV, each with the first atom's number of such neighbours and how their spins lie: Fe–Fe −29.1 (2 at 3.66 Å, opposed); Am2–Am2 +5.7 (2 at 3.66 Å, parallel); Fe–Am1 −2.2 (4 at 3.68 Å, half opposed); Am1–Am2 +4.2 (4 at 3.68 Å, parallel); Fe–Am2 −0.50 (2 at 3.72 Å, half opposed), −0.8 (2 at 5.20 Å, half opposed); Am1–Am1 +2.5 (2 at 3.72 Å, parallel).", "All of one atom's couplings add up to: Fe +58.2, Am1 +21.8, Am2 +28.1 meV. In such a sum each counts as positive where it favours this order. In the model, parallel spins lie 23 meV per spin above this order, with the structure held.", "Cooled in UppASD, the model ends in a spiral or canted state, 0.20 meV per spin below this order. That gain is 1.1% of the cooled state's energy. In that state the Fe–Am1 pairs at 3.68 Å that are parallel in this order have a mean cosine of −0.09, and the Fe–Am1 pairs at 3.68 Å that are opposed in this order have a mean cosine of −0.10.", "In a classical Monte Carlo (UppASD) the cooled state orders at 63 K, against 225 K in mean field. That state isn't the collinear order that was calculated. Many other orders have almost the same energy, and the order in which the simulated sample began may only be frozen in, so the Monte Carlo's figure is an upper bound. The Curie–Weiss temperature is −13 K for these classical spins. In a ferrimagnet the Curie–Weiss temperature describes only the susceptibility far above the transition, and says little about the transition itself.", "With the same couplings, quantum spins that all had one S would have mean-field and Curie–Weiss temperatures (S + 1)/S times as large as these classical ones. But the model's moments differ in size, and if the real spins do too, no such factor holds."]}, "run_times": {"this_property": ["r²SCAN+U single point, 11 runs (22 atoms, 72 k-points, spin-polarised): 36 to 86 s each on 16 vCPUs (Intel Xeon), summing to 12 min.", "UppASD, classical Heisenberg Monte Carlo temperature scan with the model's ground state (6 spins and 30 couplings per cell, supercells of some thousands of spins): 29 s on 16 vCPUs (AMD EPYC).", "Together these used 3.4 vCPU-hours."]}}